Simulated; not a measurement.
{"formula": "Ca2Pd4SnSi3", "space_group": "P-4m2", "property": "Mössbauer parameters", "of": {"nucleus": "119Sn"}, "method": {"name": "r²SCAN", "program": "dft", "known_error": "In our tests its isomer shifts missed 27 measured ones by 0.12 mm/s on average, and its splittings were typically a quarter off, and too large for tin(II)."}, "notes": ["The parameters are for atoms at rest. Velocities are for the γ ray of 23.87 keV. The splitting has the sign of eQVzz, for the excited level's tabulated quadrupole moment Q of −132 mb (Stone, IAEA, INDC(NDS)-0833, 2021).", "The isomer shift is against CaSnO₃ or SnO₂, from the density at the nucleus by a straight line that is fitted to the measured shifts of 27 sites. How well it ranks similar crystals hasn't been tested.", "Spin–orbit coupling is left out, which can move the gradients at and beside Sn. In our tests it moved some heavy elements' by next to nothing, and Bi's in Bi₂Se₃ by over half."], "values": {"sites": {"Sn": {"isomer_shift_mm_per_s": 1.71, "quadrupole_splitting_mm_per_s": 1.37, "Vzz_1e21_V_per_m2": -16.5, "asymmetry": 0, "Vzz_axis": "along c"}}}, "structure": {"cell": {"a": 4.226, "c": 10.391}, "sites": [["Ca", "2g", 0, 0.5, 0.2414], ["Pd", "1a", 0, 0, 0], ["Pd", "1b", 0.5, 0.5, 0], ["Pd", "2g", 0, 0.5, 0.6503], ["Sn", "1c", 0.5, 0.5, 0.5], ["Si", "1d", 0, 0, 0.5], ["Si", "2g", 0, 0.5, 0.8805]], "relaxed_in": "r²SCAN", "starting_structure": "a calculated one from the Alexandria database"}, "ground_state": {"method": "r²SCAN", "program": "dft", "energy_above_hull_meV_per_atom": 60, "magnetic_order": "none"}, "notes_on_the_results": {"notes": ["By Löwdin's projections, Sn's valence shell holds 1.35 s and 2.79 p electrons, of which the p orbital along the axis of Vzz holds 1.12 electrons, and the two across it 0.84 each on average. These counts move charge from anions to cations, so they compare only between sites with like neighbours, and to about 0.03 electron. In our tests such counts followed large changes of a gradient, but not always those of about 10%. In a few test crystals an s electron was worth about +3.6 mm/s of shift, and a p electron −0.4."]}, "run_times": {"this_property": ["r²SCAN single point with electric field gradients (10 atoms, 2,250 k-points): 27 s on 16 vCPUs (AMD EPYC).", "r²SCAN single point with electric field gradients (10 atoms, 968 k-points): 36 s on 4 vCPUs (AMD EPYC).", "r²SCAN single point (10 atoms, 486 k-points): 24 s on 4 vCPUs (AMD EPYC).", "Together these used 11 vCPU-minutes."]}}